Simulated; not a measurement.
{"formula": "Pb2CoTeO6", "space_group": "P-1", "property": "band gap", "method": {"name": "HSE06, without phonons or spin–orbit coupling, but for the values that name the coupling", "program": "dft", "known_error": "In our tests on 44 magnetic insulators of 3d metals, HSE06 missed the measured gap, mostly an edge of absorption, by 0.7 eV on average, and was usually too wide."}, "notes": ["Whether the gap is direct is judged in the zone of the magnetic cell, which is twice as large as the crystal's primitive cell and folds its bands.", "Excitations within a partly filled d shell can absorb light far below this gap.", "That is with the moments along c, and is only an estimate, since a magnet's band edges may be other states in the two methods.", "The remaining notes are on the crystal's structure and ground state.", "r²SCAN+U can choose the wrong magnetic order, or give one to a crystal that really has none.", "With a U, an order of the d orbitals can distort a crystal far more than it really does."], "structure": {"cell": {"a": 5.638, "b": 5.659, "c": 5.66, "alpha": 60.42, "beta": 60.98, "gamma": 60.25}, "sites": [["Pb", "2i", 0.2463, 0.2514, 0.2583], ["Co", "1a", 0, 0, 0], ["Te", "1h", 0.5, 0.5, 0.5], ["O", "2i", 0.2222, 0.3011, 0.714], ["O", "2i", 0.2459, 0.7816, 0.6952], ["O", "2i", 0.3157, 0.7347, 0.2068]], "relaxed_in": "r²SCAN+U (U = 2.3 eV on Co)", "starting_structure": "a calculated one from the Materials Project"}, "values": {"band_gap_eV": 3.37, "gap_type": "indirect", "least_direct_gap_eV": 3.53, "band_gap_with_spin_orbit_eV": 3.37, "sizes_of_the_largest_moments_within_atomic_spheres_μB": {"Co": 2.64}}, "measured": ["Measured on Pb2CoTeO6 (monoclinic ordered double perovskite, P21/c): ordered moment 2.43 μB (for Co, 5 K, neutron powder diffraction).", "Measured on Pb2CoTeO6 (P21/c): ordered moment 2.43 μB (for Co, at 5 K, by neutron diffraction, on a powder)."], "ground_state": {"method": "r²SCAN+U", "program": "dft", "energy_above_hull_meV_per_atom": 27, "band_gap_eV": 2.57, "band_gap_with_spin_orbit_eV": 2.57, "magnetic_order": "antiferromagnetic"}, "notes_on_the_results": {"notes": ["Spin–orbit coupling doesn't change the gap in r²SCAN+U on this structure, and so is taken not to change HSE06's.", "The remaining notes are on the crystal's structure and ground state.", "The crystal's relaxation began in space group C2/m with 10 atoms in the primitive cell, and didn't keep that symmetry."]}, "run_times": {"this_property": ["HSE06 single point with band energies (20 atoms, 36 k-points, bands at 10 k-points, spin-polarised): 98 s on 16 vCPUs (AMD EPYC)."]}}